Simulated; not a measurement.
{"formula": "Li2HfS3", "space_group": "C2/c", "property": "relaxed structure and formation energy", "method": {"name": "r²SCAN", "program": "dft", "known_error": "On compounds other than oxides and halides in our tests, it missed measured formation enthalpies by 0.06 eV per atom and volumes by 1.6% on average. Its competing phases and elements may have used any of our builds. Put on one zero, their energies agreed within 0.13 meV per atom in nine of ten, but about one magnetic run in fifty ended in another state."}, "notes": ["A learned potential took the relaxation's first steps, and DFT finished it. No distortion of lower symmetry was looked for, except any that an order of spins or orbitals brings, so the crystal may be unstable against one.", "The values with spin–orbit coupling rest on a further run, with no atom moved. All the others leave it out.", "The hull is built from a list of measured and predicted phases of these elements, in the same method. Most of those were relaxed by a learned potential and then loosely by DFT, which in a few left the potential's cell as it was.", "In our tests the cohesive energies of 22 transition metals missed by 0.4 eV per atom on average, and a compound carries its elements' errors in proportion.", "A label such as Li1 counts that element's sites, in the structure's order.", "The formation energy is relative to bcc Li, hcp Hf and orthorhombic S₈.", "The gap in r²SCAN is typically 20 to 30% too narrow, by our tests."], "structure": {"cell": {"a": 6.478, "b": 10.971, "c": 6.352, "beta": 110.94}, "sites": [["Li", "4e", 0, 0.2467, 0.25], ["Li", "4e", 0, 0.5854, 0.25], ["Hf", "4e", 0, 0.9144, 0.25], ["S", "4c", 0.25, 0.25, 0], ["S", "8f", 0.2363, 0.0774, 0.5076]], "relaxed_in": "r²SCAN", "before_relaxation": {"source": "a calculated one from the Open Quantum Materials Database", "space_group": "C2/c", "cell": {"a": 6.443, "b": 10.947, "c": 6.323, "beta": 110.75}, "sites": [["Li", "4e", 0, 0.2464, 0.25], ["Li", "4e", 0, 0.5855, 0.25], ["Hf", "4e", 0, 0.9148, 0.25], ["S", "4c", 0.25, 0.25, 0], ["S", "8f", 0.2388, 0.0781, 0.5074]]}}, "values": {"formation_energy_eV_per_atom": -1.717, "energy_above_hull_meV_per_atom": 22, "cohesive_energy_eV_per_atom": 4.78, "band_gap_eV": 1.74, "gap_is_direct": false, "least_direct_gap_eV": 1.81, "density_g_per_cm3": 4.55, "volume_Å3_per_atom": 17.56, "magnetic_order": "none", "formation_energy_with_spin_orbit_eV_per_atom": -1.715, "band_gap_with_spin_orbit_eV": 1.71, "least_direct_gap_with_spin_orbit_eV": 1.81, "dimensions_of_bonding": 3, "is_polar": false, "nearest_neighbours_Å": {"Hf–S": 2.53, "Li–S": 2.56}, "neighbours": {"Li1": "6 S (2 at 2.58, 2 at 2.64 and 2 at 2.67 Å) [LiS₆ octahedron, angles 86 to 93°]", "Li2": "6 S (2 at 2.56, 2 at 2.57 and 2 at 2.76 Å) [LiS₆ octahedron, angles 85 to 92°]", "Hf": "6 S (4 at 2.53 and 2 at 2.56 Å) [HfS₆ octahedron]", "S1": "2 Hf at 2.56 Å and 4 Li (2 at 2.56 and 2 at 2.64 Å)", "S2": "2 Hf at 2.53 Å and 4 Li at 2.57 to 2.76 Å"}, "shortest_distances_of_other_pairs_Å": {"Li–Hf": 3.61, "Li–Li": 3.64, "Hf–Hf": 3.69}, "lowest_mixture_of_other_formulas": [{"formula": "Li4Hf3S8", "space_group": "R-3m", "share_of_atoms": 0.833, "formation_energy_eV_per_atom": -1.719, "structure_is_from": "Alexandria"}, {"formula": "Li2S", "space_group": "Fm-3m", "share_of_atoms": 0.167, "formation_energy_eV_per_atom": -1.511, "structure_is_from": "the Materials Project"}], "energy_above_that_mixture_meV_per_atom": -32}, "notes_on_the_results": {"notes": ["Through its 6 S, each Li shares edges with 7 Li and 5 Hf, and corners with 4 Li (Li–S–Li 175 to 180°) and 2 Hf. Through its 6 S, Hf shares edges with 10 Li and 2 Hf, and corners with 4 Li and 2 Hf (Hf–S–Hf 180°).", "The crystal lies 22 meV per atom above another structure of this formula, one from Alexandria in space group C2/m. That structure has a formation energy of −1.739 eV per atom and 17.8 Å³ per atom, and is listed with 12 atoms in its primitive cell. On its own mesh of k-points, that structure's gap is 2.1 eV in r²SCAN.", "No moments survive from a start with parallel spins.", "The band gap is indirect, from Γ to the zone-boundary point k = (0, 1, 0). The least direct gap lies at the zone-boundary point k = (0, 1, 0). Here k is in the reciprocal axes of the conventional cell."]}, "run_times": {"relaxation_and_ground_state": ["The learned potential PET-MAD, first guess at the structure, which DFT may not use (12 atoms): 14 s on 4 vCPUs (Intel Xeon).", "r²SCAN single point, 3 runs (12 atoms): from 7 s (3×3×3 k-mesh) to 28 s (60 k-points, spin-polarised) on 4 vCPUs (Intel Xeon), summing to 62 s.", "r²SCAN relaxation (12 atoms, 60 k-points, 6 steps): 7 s on 16 vCPUs (Intel Xeon).", "r²SCAN single point with band energies (12 atoms, 60 k-points, bands at 118 k-points): 10 s on 16 vCPUs (Intel Xeon).", "r²SCAN single point with band energies (12 atoms, 60 k-points, bands at 21 k-points): 10 s on 4 vCPUs (Intel Xeon).", "r²SCAN+SOC single point with band energies (12 atoms, 3×3×3 k-mesh, bands at 10 k-points): 7 s on 16 vCPUs (Intel Xeon).", "Together these used 12 vCPU-minutes."]}}